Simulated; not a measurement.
{"formula": "Al2SbAs", "space_group": "P-4m2", "property": "a dopant's or impurity's charge states, levels and formation energy", "of": {"defect": "K on Al's site"}, "series": ["Guests on Al's site in Al2SbAs (P-4m2)", "K on Al's site in different crystals"], "results": {"r²SCAN+rVV10": {"method": {"name": "r²SCAN+rVV10 supercell at one k-point, searched from several starting structures in PBEsol, corrected for its size, and set against HSE06's band edges, with the energies of the states that are stable or nearly so from a larger supercell of 96 atoms at four k-points", "program": "VASP 6.6.1 for the supercells and the alignment of the band edges, and our DFT code for the host's permittivities, gap in HSE06 and competing phases, with our own scripts for the search, the relaxations and the size correction", "known_error": "As it's run here, against 16 measured levels of s and p elements on a site (12 in Si or Ge), this method was 0.09 eV off on average, or 7% of the gap (34% at worst), where guessing mid-gap is 31% off. That passed our mark. It gave no value for 2 more. The tests of the method as it's run here weren't blind: the calculation, and our rules for which values count, were refined after results on those cases had been seen, though nothing was fitted to them. Formation energies were checked only for 8 interstitial 3d metals in Si, and were 0.43 eV (16%) from measured ones on average, and mostly too low.", "formation_energies": "They are VASP's, all raised by 0.04 eV, which is our DFT code's difference from it on single points at a charge of 0, each with its own elements. That is because VASP's PAW files here are lighter."}, "values": {"host_band_gap_in_HSE06_eV": 1.33, "stable_charges": [1, 0, -1, -2], "transition_levels": [{"charges": "+1/0", "above_valence_band_eV": 0.28, "below_conduction_band_eV": 1.06}, {"charges": "0/-1", "above_valence_band_eV": 0.7, "below_conduction_band_eV": 0.63}, {"charges": "-1/-2", "above_valence_band_eV": 0.99, "below_conduction_band_eV": 0.35}], "formation_energy_with_fermi_level_at_valence_band_top_eV": {"+3": 4.01, "+2": 3.44, "+1": 3.17, "0": 3.45, "-1": 4.15, "-2": 5.14}, "formation_energy_with_fermi_level_in_mid_gap_eV": 3.45, "growth_for_these_energies": {"favours_the_defect": "most", "chemical_potentials_from_elements_at_0_K_eV": {"K": -1.21, "Al": -0.43}, "in_equilibrium_with": ["the phases into which the crystal would decompose, in its place", "solid AlSb from the Materials Project", "solid KAlSb₄ from the Materials Project", "solid K₂Al₂Sb₃ from the Materials Project"]}, "unpaired_electrons": {"+1": 1, "0": 2, "-1": 1, "-2": 0}, "further_charges_may_be_stable": true}, "bader_charges": {"method": "Bader's partition of r²SCAN+rVV10's density in our DFT code, on VASP's structures and spins, in units of e. They are usually much smaller than formal charges.", "by_the_cell's_charge": {"+1": {"guest": 0.75, "atom_that_it_replaces": 1.99, "nearest_neighbours": [{"element": "Sb", "count": 2, "mean_charge": -1.37, "in_the_perfect_crystal": -1.91}, {"element": "As", "count": 2, "mean_charge": -1.96, "in_the_perfect_crystal": -2.06}]}, "0": {"guest": 0.72, "atom_that_it_replaces": 1.99, "nearest_neighbours": [{"element": "Al", "count": 2, "mean_charge": 1.97, "in_the_perfect_crystal": 1.98}, {"element": "Sb", "count": 2, "mean_charge": -1.56, "in_the_perfect_crystal": -1.91}, {"element": "As", "count": 2, "mean_charge": -1.83, "in_the_perfect_crystal": -2.06}]}, "−1": {"guest": 0.72, "atom_that_it_replaces": 1.99, "nearest_neighbours": [{"element": "Al", "count": 2, "mean_charge": 1.95, "in_the_perfect_crystal": 1.98}, {"element": "Sb", "count": 2, "mean_charge": -1.58, "in_the_perfect_crystal": -1.91}, {"element": "As", "count": 2, "mean_charge": -1.99, "in_the_perfect_crystal": -2.06}]}, "−2": {"guest": 0.71, "atom_that_it_replaces": 1.99, "nearest_neighbours": [{"element": "Al", "count": 2, "mean_charge": 1.94, "in_the_perfect_crystal": 1.98}, {"element": "Sb", "count": 2, "mean_charge": -1.83, "in_the_perfect_crystal": -1.91}, {"element": "As", "count": 2, "mean_charge": -2.0, "in_the_perfect_crystal": -2.06}]}}}, "second_code": {"method": "Our DFT code repeated the stable states in r²SCAN+rVV10 as single points on VASP's structures and spins, with its own PAW files and its own energies of the elements. It then searched each for a lower electronic state, with the spin free and the atoms held. The structures, the band edges, any change in a larger supercell and any hydrogen-like estimate are taken from the first calculation, so those aren't checked.", "levels_above_valence_band": {"(+1/0)": {"VASP_eV": 0.28, "dft_eV": 0.3, "difference_as_percent_of_the_gap": 1.4}, "(0/−1)": {"VASP_eV": 0.7, "dft_eV": 0.71, "difference_as_percent_of_the_gap": 0.3}, "(−1/−2)": {"VASP_eV": 0.99, "dft_eV": 0.97, "difference_as_percent_of_the_gap": -1.1}}, "formation_energy_from_the_elements_in_mid_gap": {"VASP_eV": 2.64, "dft_eV": 2.67, "difference_as_percent": 1.4}, "search_by_charge": {"+1": "It found no state more than 0.05 eV lower.", "0": "It found no state more than 0.05 eV lower.", "−1": "It found no state more than 0.05 eV lower.", "−2": "It found no state more than 0.05 eV lower."}}, "g0w0": {"method": "Our DFT code ran G₀W₀ from r²SCAN, without spin–orbit coupling, on the host's own cell, with a k-mesh of 4×4×3, and on the defect's closed shells, with the supercell's 48 sites and one k-point. A closed shell's quasiparticle gives the level with the atoms held, and our own code corrects that for the cell's size, taking its charge as a point. VASP's energy of the relaxation that follows is added where an electron leaves, and subtracted where one arrives. A level that takes several electrons at once is the mean of its steps. These levels weren't converged in the cell's size or checked against measurements, and a d or f level can depend strongly on the functional from which G₀W₀ starts.", "host's_gap_eV": 1.6, "levels": {"(−1/−2)": {"r²SCAN+rVV10's_level_as_percent_of_HSE06's_gap": 74, "G₀W₀'s_level_above_its_valence_band_eV": 1.05, "as_percent_of_its_gap": 65, "steps": [{"from_charge": -2, "to_charge": -1, "G₀W₀'s_level_with_the_atoms_held_eV": 1.08, "r²SCAN+rVV10's_relaxation_energy_eV": 0.16, "change_in_a_larger_supercell_eV": -0.19}]}}}}, "HSE06": {"method": {"name": "HSE06 supercell at one k-point, with the atoms relaxed from where r²SCAN+rVV10 left them after a search in PBEsol, and corrected for its size, with r²SCAN+rVV10's changes of energy in a larger supercell of 96 atoms at four k-points", "program": "Our DFT code, after the semilocal runs in VASP 6.6.1, with our own scripts for the search, the relaxations and the size correction", "known_error": "As it's run here, against 18 measured levels of s and p elements on a site (13 in Si or Ge), this method was 0.08 eV off on average, or 9% of the gap (36% at worst), and mostly too high, where guessing mid-gap is 32% off. That passed our mark. The tests of the method as it's run here weren't blind: the calculation, and our rules for which values count, were refined after results on those cases had been seen, though nothing was fitted to them."}, "values": {"host_band_gap_eV": 1.34, "stable_charges": [1, 0, -1, -2], "transition_levels": [{"charges": "+1/0", "above_valence_band_eV": 0.38, "below_conduction_band_eV": 0.96}, {"charges": "0/-1", "above_valence_band_eV": 0.56, "below_conduction_band_eV": 0.78}, {"charges": "-1/-2", "above_valence_band_eV": 0.88, "below_conduction_band_eV": 0.47}], "capture_of_a_carrier": {"check_of_the_relaxation_energy": {"method": "r²SCAN+rVV10 in VASP, on its own structures, corrected for each cell's size", "in_the_first_supercell_at_one_k_point_eV": 0.12, "in_96_atoms_with_four_k_points_eV": 0.1}, "charge_before": 0, "captures": "electron", "zero_phonon_line_eV": 0.78, "relaxation_energy_eV": 0.16, "mean_phonon_energy_meV": 27, "huang_rhys_factor": null, "classical_barrier_to_nonradiative_capture_eV": 0.62, "emission_peak_if_radiative_eV": 0.63, "emission_width_at_300_K_eV": 0.22}, "further_charges_may_be_stable": true}}, "DD-RSH-CAM": {"method": {"name": "DD-RSH-CAM supercell at one k-point, with the atoms relaxed from where r²SCAN+rVV10 left them after a search in PBEsol, and corrected for its size, with r²SCAN+rVV10's changes of energy in a larger supercell of 96 atoms at four k-points", "program": "Our DFT code, after the semilocal runs in VASP 6.6.1, with our own scripts for the search, the relaxations and the size correction", "known_error": "As it's run here, against 16 measured levels of s and p elements on a site (13 in Si or Ge), this method was 0.10 eV off on average, or 10% of the gap (42% at worst), and mostly too high, where guessing mid-gap is 31% off. That passed our mark. It gave no value for 2 more. The tests of the method as it's run here weren't blind: the calculation, and our rules for which values count, were refined after results on those cases had been seen, though nothing was fitted to them."}, "values": {"host_band_gap_eV": 1.42, "stable_charges": [1, 0, -1, -2], "transition_levels": [{"charges": "+1/0", "above_valence_band_eV": 0.4, "below_conduction_band_eV": 1.02}, {"charges": "0/-1", "above_valence_band_eV": 0.62, "below_conduction_band_eV": 0.81}, {"charges": "-1/-2", "above_valence_band_eV": 0.94, "below_conduction_band_eV": 0.48}], "capture_of_a_carrier": {"check_of_the_relaxation_energy": {"method": "r²SCAN+rVV10 in VASP, on its own structures, corrected for each cell's size", "in_the_first_supercell_at_one_k_point_eV": 0.12, "in_96_atoms_with_four_k_points_eV": 0.1}, "charge_before": 0, "captures": "electron", "zero_phonon_line_eV": 0.81, "relaxation_energy_eV": 0.16, "mean_phonon_energy_meV": 25, "huang_rhys_factor": null, "classical_barrier_to_nonradiative_capture_eV": 0.64, "emission_peak_if_radiative_eV": 0.65, "emission_width_at_300_K_eV": 0.22}, "further_charges_may_be_stable": true}}}, "formation_energy_from_the_elements_in_mid_gap": {"about": "The guest comes from its element at 0 K, and any atom that it replaces returns to its own, so no compound limits their chemical potentials. The Fermi level is in the middle of HSE06's gap, and each method has its own lowest charge there. The elements have r²SCAN's structures and magnetic orders in each method, but for weak moments and moves worth under 0.05 eV, and any change that r²SCAN found in a larger supercell is added in each. Unless it's noted otherwise, the r²SCAN and rev-vdW-DF2 values are VASP's, shifted by our DFT code's difference from it on single points in r²SCAN. The HSE06 value comes from the same code and supercells as its levels, with no dispersion forces. The rev-vdW-DF2 value comes from single points in VASP on r²SCAN's structures and spins, at each charge within 0.5 eV of the lowest in r²SCAN. HSE06's and rev-vdW-DF2's formation energies haven't been checked against measurements. The charge in mid-gap is 0 in r²SCAN+rVV10, −1 in HSE06, −1 in rev-vdW-DF2.", "r²SCAN+rVV10": {"program": "VASP, shifted towards our DFT code", "charge": 0, "energy_eV": 2.67}, "HSE06": {"program": "our DFT code", "charge": -1, "energy_eV": 3.06, "by_charge_with_fermi_level_at_valence_band_top_eV": {"+1": 2.79, "0": 3.17, "−1": 3.73, "−2": 4.61}}, "rev-vdW-DF2": {"program": "VASP, shifted towards our DFT code", "charge": -1, "energy_eV": 2.6}, "agreement": {"on_the_sign": "they agree", "spread_eV": 0.46, "spread_as_percent_of_the_mean_size": 17}}, "explaining_quantities": {"about": "These are for the first supercell, and the charges that came out stable, except those whose energy is only an estimate. Each functional relaxes from the last one's structure, and stops once it's predicted to gain under 8 meV more (16 in r²SCAN, after its first step), so distances may be a few hundredths of an Å off its own minimum, or still the last one's. One k-point can split bonds that should be equal, by as much as 6% for a soft centre in a narrow gap, and so a splitting of that size doesn't show a real distortion. A guest's move off its site may be false too. Orbitals are Kohn–Sham ones at the supercell's one k-point, which misses the band edges, and count from that functional's own valence-band top with no correction for the cell's charge, so they aren't transition levels. The nearest atoms needn't all be bonded.", "host_band_edges_on_r²SCAN+rVV10's_structure_with_the_mean_potentials_aligned": {"r²SCAN+rVV10": {"valence_band_top_eV": 0.0, "conduction_band_bottom_eV": 1.02}, "HSE06": {"valence_band_top_eV": -0.25, "conduction_band_bottom_eV": 1.08}}, "host_static_permittivity_in_r²SCAN_principal_values": [11.1, 11.1, 11.2], "r²SCAN+rVV10": {"moments_and_shares": "within VASP's atomic spheres", "nearest_atoms_of_the_replaced_atom_Å": {"As": [2.49, 2.5], "Sb": [2.63, 2.63]}, "by_charge": {"+1": {"nearest_atoms_Å": {"Sb": [3.06, 3.09], "As": [3.09, 3.11], "Al": [3.78, 3.8]}, "guest_off_its_site_Å": 1.01, "largest_move_of_a_host_atom_Å": 1.07, "the_cell's_moment_μB": 1, "moment_on_the_guest_μB": 0.04, "highest_filled_orbital": {"eV": -0.16, "percent_on_the_guest": 2}, "lowest_empty_orbital": {"eV": 0.35, "percent_on_the_guest": 10}}, "0": {"nearest_atoms_Å": {"As": [2.9, 2.91], "Sb": [3.28, 3.29], "Al": [3.5, 3.5, 3.59]}, "guest_off_its_site_Å": 1.06, "largest_move_of_a_host_atom_Å": 1.03, "the_cell's_moment_μB": 2, "moment_on_the_guest_μB": 0.02, "highest_filled_orbital": {"eV": 0.07, "percent_on_the_guest": 2}, "lowest_empty_orbital": {"eV": 0.35, "percent_on_the_guest": 4}}, "-1": {"nearest_atoms_Å": {"As": [2.9, 2.95], "Sb": [3.25, 3.28], "Al": [3.38, 3.44]}, "guest_off_its_site_Å": 1.09, "largest_move_of_a_host_atom_Å": 1.32, "the_cell's_moment_μB": 1, "moment_on_the_guest_μB": 0.01, "highest_filled_orbital": {"eV": 0.19, "percent_on_the_guest": 4}, "lowest_empty_orbital": {"eV": 0.67, "percent_on_the_guest": 3}}, "-2": {"nearest_atoms_Å": {"As": [2.91, 2.95], "Sb": [3.2, 3.2], "Al": [3.44, 3.44]}, "guest_off_its_site_Å": 1.01, "largest_move_of_a_host_atom_Å": 1.27, "the_cell's_moment_μB": 0, "highest_filled_orbital": {"eV": 0.51, "percent_on_the_guest": 3}, "lowest_empty_orbital": {"eV": 1.6, "percent_on_the_guest": 2}}}}, "HSE06": {"moments_and_shares": "Hirshfeld's and Voronoi's, in our DFT code", "nearest_atoms_of_the_replaced_atom_Å": {"As": [2.5, 2.5], "Sb": [2.62, 2.62]}, "by_charge": {"+1": {"nearest_atoms_Å": {"As": [3.09, 3.1], "Sb": [3.11, 3.14], "Al": [3.78, 3.82]}, "guest_off_its_site_Å": 0.98, "largest_move_of_a_host_atom_Å": 1.13, "the_cell's_moment_μB": 1, "moment_on_the_guest_μB": 0.06, "highest_filled_orbital": {"eV": -0.18, "percent_on_the_guest": 3}, "lowest_empty_orbital": {"eV": 0.75, "percent_on_the_guest": 6}}, "0": {"nearest_atoms_Å": {"As": [2.9, 2.91], "Sb": [3.27, 3.28], "Al": [3.52, 3.52, 3.62]}, "guest_off_its_site_Å": 1.05, "largest_move_of_a_host_atom_Å": 1.02, "the_cell's_moment_μB": 2, "moment_on_the_guest_μB": 0.07, "highest_filled_orbital": {"eV": 0.08, "percent_on_the_guest": 5}, "lowest_empty_orbital": {"eV": 0.64, "percent_on_the_guest": 4}}, "-1": {"nearest_atoms_Å": {"As": [2.91, 2.96], "Sb": [3.24, 3.26], "Al": [3.4, 3.44]}, "guest_off_its_site_Å": 1.08, "largest_move_of_a_host_atom_Å": 1.31, "the_cell's_moment_μB": 1, "moment_on_the_guest_μB": 0.03, "highest_filled_orbital": {"eV": 0.15, "percent_on_the_guest": 4}, "lowest_empty_orbital": {"eV": 0.94, "percent_on_the_guest": 3}}, "-2": {"nearest_atoms_Å": {"As": [2.92, 2.95], "Sb": [3.16, 3.17], "Al": [3.45, 3.46]}, "guest_off_its_site_Å": 0.99, "largest_move_of_a_host_atom_Å": 1.26, "the_cell's_moment_μB": 0, "highest_filled_orbital": {"eV": 0.43, "percent_on_the_guest": 4}, "lowest_empty_orbital": {"eV": 1.94, "percent_on_the_guest": 1}}}}, "DD-RSH-CAM": {"moments_and_shares": "Hirshfeld's and Voronoi's, in our DFT code", "nearest_atoms_of_the_replaced_atom_Å": {"As": [2.5, 2.5], "Sb": [2.62, 2.62]}, "by_charge": {"+1": {"nearest_atoms_Å": {"As": [3.09, 3.1], "Sb": [3.11, 3.14], "Al": [3.77, 3.82, 3.86]}, "guest_off_its_site_Å": 0.99, "largest_move_of_a_host_atom_Å": 1.13, "the_cell's_moment_μB": 1, "moment_on_the_guest_μB": 0.06, "highest_filled_orbital": {"eV": -0.19, "percent_on_the_guest": 3}, "lowest_empty_orbital": {"eV": 0.82, "percent_on_the_guest": 6}}, "0": {"nearest_atoms_Å": {"As": [2.9, 2.92], "Sb": [3.27, 3.27], "Al": [3.51, 3.51, 3.61]}, "guest_off_its_site_Å": 1.05, "largest_move_of_a_host_atom_Å": 1.03, "the_cell's_moment_μB": 2, "moment_on_the_guest_μB": 0.07, "highest_filled_orbital": {"eV": 0.06, "percent_on_the_guest": 5}, "lowest_empty_orbital": {"eV": 0.77, "percent_on_the_guest": 4}}, "-1": {"nearest_atoms_Å": {"As": [2.91, 2.96], "Sb": [3.24, 3.25], "Al": [3.39, 3.44]}, "guest_off_its_site_Å": 1.08, "largest_move_of_a_host_atom_Å": 1.32, "the_cell's_moment_μB": 1, "moment_on_the_guest_μB": 0.03, "highest_filled_orbital": {"eV": 0.13, "percent_on_the_guest": 4}, "lowest_empty_orbital": {"eV": 1.04, "percent_on_the_guest": 3}}, "-2": {"nearest_atoms_Å": {"As": [2.92, 2.95], "Sb": [3.16, 3.17], "Al": [3.44, 3.45]}, "guest_off_its_site_Å": 1.0, "largest_move_of_a_host_atom_Å": 1.27, "the_cell's_moment_μB": 0, "highest_filled_orbital": {"eV": 0.44, "percent_on_the_guest": 4}, "lowest_empty_orbital": {"eV": 2.01, "percent_on_the_guest": 1}}}}}, "structure": {"host": {"relaxed_in": "r²SCAN+rVV10", "relaxed_by": "our DFT code", "cell": {"a": 4.179, "c": 5.918}, "sites": [["Al", "2g", 0, 0.5, 0.2691], ["Sb", "1a", 0, 0, 0], ["As", "1c", 0.5, 0.5, 0.5]], "starting_structure": "an ordered model of a disordered alloy, made by putting other elements into a structure from the Materials Project or the Crystallography Open Database and relaxing it with the learned potential PET-OMat"}, "defect_in_r²SCAN+rVV10": {"supercell_vectors_Å": [[-4.179, -8.358, -5.918], [4.179, -8.358, 5.918], [-8.358, 4.179, 5.918]], "the_16_nearest_atoms_from_the_guest_by_charge_Å": {"+1": [["Sb", 0.02, -2.91, -0.95], ["Sb", 0.04, 2.94, -0.95], ["As", 2.1, 0.17, 2.27], ["As", -2.07, 0.19, 2.32], ["Al", -2.15, -2.08, -2.29], ["Al", 2.21, -2.09, -2.29], ["Al", -2.15, 2.31, -2.19], ["Al", 2.2, 2.31, -2.29], ["As", -2.03, 0.17, -3.47], ["As", 2.03, 0.12, -3.5], ["Al", -0.04, -3.89, 1.4], ["Al", -4.09, 0.15, 1.0], ["Al", 4.19, 0.19, 1.06], ["Sb", -4.13, -1.91, -0.62], ["Sb", 4.18, -1.87, -0.59], ["Al", 2.07, -1.76, 3.74]], "0": [["As", -2.85, 0.02, 0.53], ["As", 2.77, 0.02, 0.9], ["Sb", -0.18, -1.89, -2.68], ["Sb", -0.15, 1.89, -2.68], ["Al", 2.08, -2.15, 1.81], ["Al", 2.05, 2.18, 1.81], ["Al", -2.39, -2.09, 1.68], ["Al", -2.41, 2.12, 1.68], ["Sb", -0.19, -2.06, 3.18], ["Sb", -0.2, 2.08, 3.19], ["Al", -0.07, -3.98, -1.0], ["Al", -0.17, 3.98, -1.01], ["Al", 4.22, 0.04, -1.02], ["As", 1.91, 4.15, 0.34], ["As", 2.0, -4.14, 0.37], ["As", -2.21, -4.14, 0.27]], "-1": [["As", -2.88, -0.05, 0.34], ["As", 2.72, -0.04, 1.14], ["Sb", -0.43, 1.85, -2.64], ["Sb", -0.45, -1.93, -2.61], ["Al", 1.83, 2.1, 1.92], ["Al", 1.84, -2.2, 1.9], ["Al", -2.69, 1.97, 1.69], ["Al", -2.65, -2.08, 1.68], ["Sb", -0.47, 2.01, 3.22], ["Sb", -0.46, -2.11, 3.22], ["Al", -0.42, 3.9, -0.92], ["Al", 3.92, -0.03, -0.94], ["Al", -0.31, -4.0, -0.91], ["As", 1.65, 4.07, 0.44], ["As", 1.75, -4.19, 0.46], ["As", -2.59, 4.08, 0.33]], "-2": [["As", -2.88, 0.02, 0.42], ["As", 2.72, 0.02, 1.16], ["Sb", -0.45, -1.96, -2.49], ["Sb", -0.42, 1.96, -2.5], ["Al", 1.86, -2.13, 1.95], ["Al", 1.84, 2.16, 1.94], ["Al", -2.62, -2.02, 1.74], ["Al", -2.67, 2.06, 1.74], ["Sb", -0.44, -2.05, 3.29], ["Sb", -0.45, 2.08, 3.27], ["Al", 3.93, 0.04, -0.9], ["Al", -0.29, -4.01, -0.91], ["Al", -0.41, 4.02, -0.91], ["As", 1.65, 4.14, 0.48], ["As", 1.75, -4.13, 0.5], ["As", -2.44, -4.13, 0.39]]}}}, "notes": {"on all the methods": ["Charges from +3 to −2 were calculated, in a supercell of 48 atoms whose images lie 11.1 Å apart. There, at one mean-value k-point, away from Γ, VASP relaxed 107 defect structures with PBEsol, and then, with r²SCAN+rVV10, the best at each charge that the defect held. A relaxation stops, often at its first step in the second functional, once it is predicted to gain under 4 meV more in the first or 8 meV in the second (16 after its first step), and that gain is counted. One that runs out of steps may have up to 50 meV left. The size correction (after Kumagai and Oba) uses a static permittivity of 11.1 to 11.2 by axis. Of the structures in PBEsol, 60 began from random distortions, at charges of +2, +1, 0, −1 and −2. Where PBEsol left other forms near the best there, the lowest few were relaxed in r²SCAN+rVV10 too. Last, ten in PBEsol began from the best structure of a nearby charge. That stage found no clearly lower state that is counted. Since the first supercell's size can decide between close structures, nine more of them, at charges of +1, 0, −1 and −2, were relaxed in r²SCAN+rVV10 in a larger one too. Of those, one gave no usable energy. No clearly lower state came of that.", "The search was cut short on the side of more positive charges, so one that isn't counted may be stable near the valence band.", "Only the nearest neighbours are listed, so longer bonds may be left out.", "Every value leaves out spin–orbit coupling, which in r²SCAN+rVV10 narrows the host's gap by 0.17 eV (17%).", "The host was relaxed with its symmetry kept. On a coarser k-mesh that both codes took, VASP's gap with the supercell's PAW files differs from our DFT code's in HSE06 by +0.025 eV (+1.9%), and in DD-RSH-CAM by +0.101 eV (+7.2%). The conduction-band bottom is set by our DFT code's gap, so depths below it from VASP's cells would change by as much against VASP's own.", "DD-RSH-CAM's share of exact exchange comes from the electronic permittivity in r²SCAN, and wasn't made self-consistent. Fitted to the screening in the random-phase approximation on r²SCAN's bands, its inverse range is 1.17 Å⁻¹.", "The search can still miss a lower structure. In 91 settled defects of a random sample, twelve further random starting structures at each charge that they held lowered the least energy at some Fermi level by over 0.1 eV in 11, in r²SCAN's first supercell. The median of those falls was 0.4 eV (17% of the gap), and the largest 1.9 eV. Counting unstable charges too, 27 of 424 states fell by over 0.1 eV. This record's values include no such further random structures.", "To scale any error here, 0.1 eV is 7.5% of this crystal's gap in HSE06. The tests and other runs of ours that the methods' notes cite mostly used earlier builds of the programs."], "on r²SCAN+rVV10": ["Aligned by the mean electrostatic potential, HSE06's valence-band top lies 0.25 eV below r²SCAN+rVV10's, and its conduction-band bottom 0.06 eV above r²SCAN+rVV10's, whose gap is 1.02 eV with the supercell's settings. Unless it is said below, a deep level stays put while those edges move, so its depth changes by that edge's shift.", "With r²SCAN+rVV10, VASP also relaxed the states that are stable or nearly so in a larger supercell, of 96 atoms whose images lie 14.5 Å apart, and corrected them likewise. That changed their energies by +0.54 eV at +2, +0.13 eV at +1, +0.22 eV at 0, +0.26 eV at −1, +0.28 eV at −1 with the hole trapped and +0.06 eV at −2. In that cell they and the perfect crystal were last relaxed with four k-points in place of one, which by itself changed their energies by up to 0.08 eV, except that a state with a trapped or a widely spread carrier kept one, and takes that change from a state without it. The results include those changes, while the structures and the relaxation that follows a capture are the first cell's. Any other charge takes the change of the nearest one that was repeated without a trapped carrier. Counting from the valence-band top, the first cell alone gave (+2/+1) at 0.14 eV; (+1/0) at 0.18 eV; (0/−1) at 0.67 eV; (−1/−2) at 1.18 eV. A still larger cell might move (−1/−2) and the formation energy by up to as much again, either way.", "At a charge of −2, it has 2 As at 2.91 to 2.95 Å, 2 Sb at 3.20 Å and 2 Al at 3.44 Å, where Al had 2 As at 2.50 Å and 2 Sb at 2.63 Å, and lies 1.0 Å off the site, and one As atom has moved 1.3 Å away from the defect's site. At a charge of −1, with one unpaired electron and 68% of the atoms' spin on two Sb, it has 2 As at 2.90 to 2.95 Å, 2 Sb at 3.26 Å and 2 Al at 3.38 to 3.44 Å, where Al had 2 As at 2.50 Å and 2 Sb at 2.63 Å, and lies 1.1 Å off the site, and one As atom has moved 1.3 Å away from the defect's site. At a charge of 0, with two unpaired electrons and 64% of the atoms' spin on two As and two Sb, it has 2 As at 2.91 Å, 2 Sb at 3.29 Å and 2 Al at 3.50 Å, where Al had 2 As at 2.50 Å and 2 Sb at 2.63 Å, and lies 1.1 Å off the site, and one As atom has moved 1.0 Å away from the defect's site. At a charge of +1, with one unpaired electron and 54% of the atoms' spin on one Sb, it has 2 Sb at 3.06 to 3.09 Å and 2 As at 3.10 Å, where Al had 2 As at 2.50 Å and 2 Sb at 2.63 Å, and lies 1.0 Å off the site, and one Sb atom has moved 1.1 Å away from the defect's site, and two Sb have formed a bond of 2.97 Å.", "At a charge of +2 it or the atoms near it can rearrange, but the best such structure that was found misses being stable by 0.27 eV where it comes nearest: it has 2 As at 2.98 to 3.14 Å, 2 Sb at 3.20 to 3.25 Å and 2 Al at 3.40 to 3.58 Å, where Al had 2 As at 2.50 Å and 2 Sb at 2.63 Å, and lies 1.1 Å off the site, and one As atom has moved 1.2 Å away from the defect's site, and one As and one Sb have formed a bond of 2.75 Å.", "These energies put the crystal 37 meV per atom above its competing phases of other formulas, so it is taken as level with them, which narrows the chemical potentials' range or fixes them.", "At a charge of −1 the defect can capture a hole from the valence-band top, which frees 0.70 eV. The atoms then move, by 4.6 amu^½ Å in mass-weighted distance, and give 0.19 eV to phonons. Of that relaxation, 0.02 eV is the correction for the cell's size, mostly for the ions' polarisation beyond it. The motion and its forces are only those within the cell. By the forces that set off that motion, the phonons' mean energy is 19 meV. Any error in HSE06's gap passes into these energies. In our tests of an earlier version of this method in GaN, emission peaks were 0.15 to 0.9 eV too low, or 4 to 26% of its gap. In r²SCAN+rVV10 a larger supercell with four k-points makes the relaxation energy 42% lower. If the defect's level is nearly degenerate, those four can hide a real Jahn–Teller distortion, and that cell's value may itself be too low. Neither cell's value is known to be right. This capture's own is the first cell's, so it and the distance, Huang–Rhys factor, barrier and emission that go with it can't be trusted. The zero-phonon line doesn't depend on it.", "The supercell's shape and volume were held, and the strain around this K reaches its images, so the formation energies may be too high or too low.", "At a charge of +3, where it isn't stable, the last carriers may be the band's own, which only so small a cell holds near the defect.", "The chemical potentials rest on energies at 0 K in r²SCAN+rVV10, by our DFT code, of the elements, the host and any competing phases, each relaxed within its symmetry and searched for lower magnetic states in small cells. Those phases were picked from lists of known and predicted crystals by earlier calculations and learned potentials' estimates, so one may have been missed. Unmeasured cells that seem to be only the host with a little of the guest weren't counted."], "on HSE06": ["Our DFT code then relaxed the perfect cell and eight of the defect's structures in HSE06, on the same lattice but without dispersion forces. The perfect cell's atoms moved by up to 0.01 Å, which gained 0.01 eV, and the defect's structures were given the same moves beforehand. The valence-band top and the gap of 1.34 eV are HSE06's by our DFT code for the crystal's own cell, whose atoms were relaxed likewise, but on a k-mesh and with its symmetry kept. That widened the gap by 0.01 eV.", "At each structure's end our DFT code searched for a lower electronic state, with the net spin free. The atoms were held in that search, so it can miss a state that is lower only once they have moved. For the states that count it found none more than 0.03 eV lower.", "With r²SCAN+rVV10, VASP also relaxed the states that are stable or nearly so in a larger supercell, of 96 atoms whose images lie 14.5 Å apart, and corrected them likewise. That changed their energies by +0.54 eV at +2, +0.13 eV at +1, +0.22 eV at 0, +0.26 eV at −1 and +0.06 eV at −2. In that cell they and the perfect crystal were last relaxed with four k-points in place of one, which by itself changed their energies by up to 0.08 eV, except that a state with a trapped or a widely spread carrier kept one, and takes that change from a state without it. HSE06 wasn't run in that cell, and its energies at those charges are given the same changes. A still larger cell might move a level by up to as much again, either way. Any other charge takes the change of the nearest one that was repeated without a trapped carrier. Where its own hole is spread and not trapped, that state takes the change of the one without it.", "As the Fermi level rises through the gap, the defect's charge goes from +1 to 0, then −1, then −2. (+1/0) lies 0.38 eV above the valence-band top and 0.96 eV below the conduction-band bottom. (0/−1) lies 0.56 eV above the valence-band top and 0.78 eV below the conduction-band bottom. (−1/−2) lies 0.88 eV above the valence-band top and 0.47 eV below the conduction-band bottom.", "Counting from the valence-band top, the study from r²SCAN+rVV10's energies, in HSE06's gap of 1.33 eV on r²SCAN's structure, has (+1/0) at 0.28 eV; (0/−1) at 0.70 eV; (−1/−2) at 0.99 eV.", "At a charge of −2, it has 2 As at 2.92 to 2.95 Å, 2 Sb at 3.17 Å and 2 Al at 3.46 Å, where Al had 2 As at 2.50 Å and 2 Sb at 2.62 Å, and lies 1.0 Å off the site, and one As atom has moved 1.3 Å away from the defect's site. At a charge of −1, with one unpaired electron and 60% of the atoms' spin on two Sb, it has 2 As at 2.91 to 2.96 Å, 2 Sb at 3.25 Å and 2 Al at 3.40 to 3.44 Å, where Al had 2 As at 2.50 Å and 2 Sb at 2.62 Å, and lies 1.1 Å off the site, and one As atom has moved 1.3 Å away from the defect's site. At a charge of 0, with two unpaired electrons and 51% of the atoms' spin on one As and two Sb, it has 2 As at 2.91 Å, 2 Sb at 3.27 Å and 2 Al at 3.52 Å, where Al had 2 As at 2.50 Å and 2 Sb at 2.62 Å, and lies 1.0 Å off the site, and one As atom has moved 1.0 Å away from the defect's site. At a charge of +1, with one unpaired electron and 54% of the atoms' spin on one Sb, it has 2 As at 3.10 Å and 2 Sb at 3.11 to 3.14 Å, where Al had 2 As at 2.50 Å and 2 Sb at 2.62 Å, and lies 1.0 Å off the site, and one Sb atom has moved 1.1 Å away from the defect's site, and two Sb have formed a bond of 2.92 Å.", "At a charge of +2 it can rearrange, but the best such structure that was found misses being stable by 0.34 eV where it comes nearest: it has 2 As at 3.00 to 3.12 Å, 2 Sb at 3.24 Å and 2 Al at 3.42 to 3.59 Å, where Al had 2 As at 2.50 Å and 2 Sb at 2.62 Å, and lies 1.1 Å off the site, and one As atom has moved 1.2 Å away from the defect's site, and one As and one Sb have formed a bond of 2.72 Å.", "The defect's own relaxation in HSE06 gained 0.02 eV at +3, 0.02 eV at +2, 0.03 eV at +1, 0.01 eV at 0, 0.01 eV at −1 and 0.02 eV at −2.", "At a charge of 0 the defect can capture an electron from the conduction-band bottom, which frees 0.78 eV. The atoms then move, by 4.5 amu^½ Å in mass-weighted distance, and give 0.16 eV to phonons, so the emission peaks at 0.63 eV. Of that relaxation, 0.04 eV is the correction for the cell's size, mostly for the ions' polarisation beyond it. The motion and its forces are only those within the cell. By the forces that set off that motion, the phonons' mean energy is 27 meV. That makes the band 0.15 eV wide at half its height in the cold, and 0.22 eV at 300 K. The two states' parabolas cross 0.62 eV up, which is the classical barrier to capture without light. Any error in HSE06's gap passes into these energies. Stiff modes rule the phonons' mean energy, and far softer ones the atoms' motion, so that Huang–Rhys factor can't be trusted. This hybrid's light, as it's calculated here, wasn't checked against measurement.", "The charge 0 is stable by only 0.09 eV, which is within this method's error, so it may not be stable at all.", "The search can miss holes that are trapped on separate anions, and the hybrid was given a further start for them only where its notes say so, on one choice of atoms. So a state with several holes may lie lower than any here, by some tenths of an eV or more, which would move or add levels on the valence band's side."], "on DD-RSH-CAM": ["Our DFT code then relaxed the perfect cell and eight of the defect's structures in DD-RSH-CAM, on the same lattice but without dispersion forces. The perfect cell's atoms moved by up to 0.01 Å, which gained 0.00 eV, and the defect's structures were given the same moves beforehand. The valence-band top and the gap of 1.42 eV are DD-RSH-CAM's by our DFT code for the crystal's own cell, whose atoms were relaxed likewise, but on a k-mesh and with its symmetry kept. That widened the gap by 0.01 eV. DD-RSH-CAM's share of exact exchange falls from 100% at short range to 11% at long range, which is the inverse of the crystal's electronic permittivity, and is half way between at 0.4 Å.", "At each structure's end our DFT code searched for a lower electronic state, with the net spin free. The atoms were held in that search, so it can miss a state that is lower only once they have moved. For the states that count it found none more than 0.03 eV lower.", "With r²SCAN+rVV10, VASP also relaxed the states that are stable or nearly so in a larger supercell, of 96 atoms whose images lie 14.5 Å apart, and corrected them likewise. That changed their energies by +0.54 eV at +2, +0.13 eV at +1, +0.22 eV at 0, +0.26 eV at −1 and +0.06 eV at −2. In that cell they and the perfect crystal were last relaxed with four k-points in place of one, which by itself changed their energies by up to 0.08 eV, except that a state with a trapped or a widely spread carrier kept one, and takes that change from a state without it. DD-RSH-CAM wasn't run in that cell, and its energies at those charges are given the same changes. A still larger cell might move a level by up to as much again, either way. Any other charge takes the change of the nearest one that was repeated without a trapped carrier. Where its own hole is spread and not trapped, that state takes the change of the one without it.", "As the Fermi level rises through the gap, the defect's charge goes from +1 to 0, then −1, then −2. (+1/0) lies 0.40 eV above the valence-band top and 1.02 eV below the conduction-band bottom. (0/−1) lies 0.62 eV above the valence-band top and 0.81 eV below the conduction-band bottom. (−1/−2) lies 0.94 eV above the valence-band top and 0.48 eV below the conduction-band bottom.", "Counting from the valence-band top, the study from r²SCAN+rVV10's energies, in HSE06's gap of 1.3 eV, has (+1/0) at 0.28 eV; (0/−1) at 0.70 eV; (−1/−2) at 0.99 eV. That puts (+1/0) 1.06 eV, (0/−1) 0.63 eV and (−1/−2) 0.35 eV below HSE06's conduction-band bottom.", "At a charge of −2, it has 2 As at 2.92 to 2.95 Å, 2 Sb at 3.16 Å and 2 Al at 3.45 Å, where Al had 2 As at 2.50 Å and 2 Sb at 2.62 Å, and lies 1.0 Å off the site, and one As atom has moved 1.3 Å away from the defect's site. At a charge of −1, with one unpaired electron and 60% of the atoms' spin on two Sb, it has 2 As at 2.91 to 2.96 Å, 2 Sb at 3.24 Å and 2 Al at 3.39 to 3.44 Å, where Al had 2 As at 2.50 Å and 2 Sb at 2.62 Å, and lies 1.1 Å off the site, and one As atom has moved 1.3 Å away from the defect's site. At a charge of 0, with two unpaired electrons and 58% of the atoms' spin on two As and two Sb, it has 2 As at 2.91 Å, 2 Sb at 3.27 Å and 2 Al at 3.51 Å, where Al had 2 As at 2.50 Å and 2 Sb at 2.62 Å, and lies 1.1 Å off the site, and one As atom has moved 1.0 Å away from the defect's site. At a charge of +1, with one unpaired electron and 52% of the atoms' spin on one Sb, it has 2 As at 3.09 Å and 2 Sb at 3.11 to 3.14 Å, where Al had 2 As at 2.50 Å and 2 Sb at 2.62 Å, and lies 1.0 Å off the site, and one Sb atom has moved 1.1 Å away from the defect's site, and two Sb have formed a bond of 2.93 Å.", "At a charge of +2 it can rearrange, but the best such structure that was found misses being stable by 0.26 eV where it comes nearest: it has 2 As at 3.00 to 3.12 Å, 2 Sb at 3.24 Å and 2 Al at 3.41 to 3.58 Å, where Al had 2 As at 2.50 Å and 2 Sb at 2.62 Å, and lies 1.1 Å off the site, and one As atom has moved 1.2 Å away from the defect's site, and one As and one Sb have formed a bond of 2.72 Å.", "The defect's own relaxation in DD-RSH-CAM gained 0.01 eV at +3, 0.02 eV at +2, 0.02 eV at +1, 0.01 eV at 0, 0.01 eV at −1 and 0.01 eV at −2.", "At a charge of 0 the defect can capture an electron from the conduction-band bottom, which frees 0.81 eV. The atoms then move, by 4.6 amu^½ Å in mass-weighted distance, and give 0.16 eV to phonons, so the emission peaks at 0.65 eV. Of that relaxation, 0.04 eV is the correction for the cell's size, mostly for the ions' polarisation beyond it. The motion and its forces are only those within the cell. By the forces that set off that motion, the phonons' mean energy is 25 meV. That makes the band 0.15 eV wide at half its height in the cold, and 0.22 eV at 300 K. The two states' parabolas cross 0.64 eV up, which is the classical barrier to capture without light. Any error in DD-RSH-CAM's gap passes into these energies. Stiff modes rule the phonons' mean energy, and far softer ones the atoms' motion, so that Huang–Rhys factor can't be trusted. This hybrid's light, as it's calculated here, wasn't checked against measurement.", "The charge 0 is stable by only 0.11 eV, which is within this method's error, so it may not be stable at all.", "The search can miss holes that are trapped on separate anions, and the hybrid was given a further start for them only where its notes say so, on one choice of atoms. So a state with several holes may lie lower than any here, by some tenths of an eV or more, which would move or add levels on the valence band's side."]}, "run_times": ["HSE06 single point, with a search for lower states, in our DFT code, 2 runs (48 atoms): 80 to 147 s each on 8 vCPUs (AMD EPYC, Intel Xeon).", "HSE06 relaxation, with a search for lower states, in our DFT code, 9 runs (48 atoms): 55 to 552 s each on 8 vCPUs (AMD EPYC, Intel Xeon).", "HSE06 band edges of the host in our DFT code (4 atoms): 5 s on 16 vCPUs (AMD EPYC).", "HSE06 relaxation of the host's own cell in our DFT code (4 atoms): 9 s on 8 vCPUs (AMD EPYC).", "HSE06 band edges of the host in our DFT code (4 atoms): 7 s on 8 vCPUs (AMD EPYC).", "DD-RSH-CAM single point, with a search for lower states, in our DFT code, 2 runs (48 atoms): 116 to 188 s each on 8 vCPUs (AMD EPYC).", "DD-RSH-CAM relaxation, with a search for lower states, in our DFT code, 9 runs (48 atoms): 111 to 807 s each on 8 vCPUs (AMD EPYC, Intel Xeon).", "DD-RSH-CAM band edges of the host in our DFT code (4 atoms): 6 s on 16 vCPUs (AMD EPYC).", "DD-RSH-CAM relaxation of the host's own cell in our DFT code (4 atoms): 16 s on 8 vCPUs (Intel Xeon).", "DD-RSH-CAM band edges of the host in our DFT code (4 atoms): 11 s on 8 vCPUs (AMD EPYC).", "HSE06 single point of a reference in our DFT code, 2 runs (1 atoms): 9 to 11 s each on 8 vCPUs (AMD EPYC).", "r²SCAN+rVV10 single point, with a search for lower states, in our DFT code, 5 runs (48 atoms): 30 to 296 s each on 8 vCPUs (AMD EPYC, Intel Xeon).", "r²SCAN+rVV10 single point of a reference in our DFT code, 2 runs (1 atoms): 4 s each on 8 vCPUs (AMD EPYC).", "G₀W₀ of the host in our DFT code (4 atoms): 9 s on 16 vCPUs (AMD EPYC).", "G₀W₀ of a doped supercell in our DFT code (48 atoms): 51 s on 16 vCPUs (AMD EPYC)."]}